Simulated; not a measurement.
{"formula": "MgFePt2", "space_group": "P4/mmm", "property": "altermagnetism and spin splitting", "method": {"name": "r²SCAN", "program": "dft", "known_error": "Its classing of a given order agreed with a second analysis for all 137 antiferromagnets in our tests, so it is as sure as the calculated order and structure."}, "notes": ["In the calculated order, spins are opposed in all of the Fe–Fe pairs at 2.87 Å and in none at 4.06 Å. The real crystal's pattern can be another.", "The values leave out spin–orbit coupling.", "The remaining notes are on the crystal's structure and ground state.", "r²SCAN puts the magnetic metals Cr, Fe and Co too low in energy beside many of their compounds, so one that has been made can seem unstable, most of all where that element is among its competing phases.", "r²SCAN can give a metal moments that are too large, or that the real one lacks, and can choose the wrong order."], "caution": "The crystal's structure or ground state is in some doubt; see the notes after the results.", "values": {"is_altermagnet": false, "largest_spin_moment_within_a_sphere_μB": 3.4}, "structure": {"cell": {"a": 2.874, "c": 7.176}, "sites": [["Mg", "1a", 0, 0, 0], ["Fe", "1b", 0, 0, 0.5], ["Pt", "2h", 0.5, 0.5, 0.267]], "relaxed_in": "r²SCAN", "starting_structure": "a calculated one from the Alexandria database"}, "ground_state": {"method": "r²SCAN", "program": "dft", "energy_above_hull_meV_per_atom": 31, "magnetic_order": "antiferromagnetic", "kind_of_order_is_decided_in_this_method": false}, "notes_on_the_results": {"notes": ["It isn't an altermagnet, since a translation takes one spin's atoms to the other's, which makes the two spins' bands the same at every k-point. None of the orders that were searched is one.", "The remaining notes are on the crystal's structure and ground state.", "The magnetic order is undecided, since the lowest states are too close to rank with confidence.", "Against the structure on which the magnetic orders were first compared, the lowest one's relaxation shifts atoms by up to 0.04 Å."]}}